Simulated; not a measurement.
{"formula": "Mn4Rh2As3", "space_group": "Amm2", "property": "magnetocrystalline anisotropy and orbital moments", "method": {"name": "r²SCAN with spin–orbit coupling, in the projected form, by second variation, summed by tetrahedra, without the spins' canting", "program": "dft", "known_error": "On 20 ferromagnetic metals in our tests, given their measured structures and orders, it had the measured easy direction for 16 and the anisotropy constant within a factor of two for 10, but another order can reverse its sign. r²SCAN has no unique form for spins that can tilt. On 60 random magnets with small cells, in the DFT code but with smearing, older PAW data and coarser k-meshes, the spin–orbit part in its multicollinear form, which we trust less, differed from the projected form's by a median of 21%, and had the other sign for 6."}, "notes": ["The anisotropy field is 2K/M, the magnetic hardness is √(K/μ₀M²), and the bound on the energy product is for a coercivity as large as that field.", "The anisotropy is for 0 K, and includes the dipolar energy. We haven't tested the orbital moments against measurements.", "The remaining notes are on the crystal's structure and ground state.", "r²SCAN can give a metal moments that are too large, or that the real one lacks, and can choose the wrong order.", "r²SCAN's large moments on Mn made several metals' volumes over 5% too large in our tests."], "structure": {"cell": {"a": 3.715, "b": 11.24, "c": 6.552}, "sites": [["Mn", "2a", 0, 0, 0], ["Mn", "2b", 0.5, 0, 0.3438], ["Mn", "4d", 0, 0.2092, 0.401], ["Rh", "4e", 0.5, 0.1282, 0.7376], ["As", "2a", 0, 0, 0.5965], ["As", "4e", 0.5, 0.1674, 0.1081]], "relaxed_in": "r²SCAN", "starting_structure": "a calculated one, made by putting other elements into a structure from the Materials Project or the Crystallography Open Database and relaxing it with the learned potential PET-OMat"}, "values": {"anisotropy_constant_MJ_per_m3": 0.35, "anisotropy_energy_meV_per_magnetic_atom": 0.075, "easy_axis": "a", "hard_axis": "c", "direction_is_clear_of_the_k_point_error": true, "anisotropy_field_T": 1.2, "magnetic_hardness_parameter": 0.91, "bound_on_the_energy_product_kJ_per_m3": 106, "spin_magnetisation_T": 0.73, "orbital_moments_μB": {"spins along a": {"Mn1": 0.015, "Mn2": 0.012, "Mn3": 0.018, "As2": 0.003}, "spins along b": {"Mn1": 0.011, "Mn2": 0.02, "Mn3": 0.014, "As2": 0.002}}}, "ground_state": {"method": "r²SCAN", "program": "dft", "energy_above_hull_meV_per_atom": 10, "magnetic_order": "ferrimagnetic"}, "notes_on_the_results": {"notes": ["In the calculated order, spins are opposed in all of the Mn1–Mn2 pairs at 2.92 Å and in all of the Mn2–Mn3 pairs at 3.02 Å. An element's sites are numbered as they come in the structure. The real crystal's pattern can be another.", "Spin–orbit coupling is added to the collinear state by second variation. In r²SCAN the spin moments within atomic spheres are Mn1 4.02, Mn2 −3.41, Mn3 3.98, As2 −0.04 μB.", "The easiest direction is a. Spins along b cost 0.075 meV per magnetic atom more, and along c, the hardest, 0.101. The barrier between the first two is K = 0.350 MJ/m³, to within about 0.053 from the k-points and how they are summed.", "In meV per magnetic atom, the energy along b less that along a is made of +0.067 from spin–orbit coupling in second variation with smearing, +0.006 from removing the smearing and +0.001 from the dipolar fields between the atoms (without a sample's shape). Half the change in each element's spin–orbit energy is Mn −0.001, Rh +0.076, As −0.010. That splits what two elements cause together equally between them, and would add up to the first part if second order were exact.", "Orbital moments are means over a site's atoms, projected on orthogonalised (Löwdin) atomic orbitals, in second variation, and positive where parallel to the atom's spin.", "The dipolar part is summed over the spin density of the run without spin–orbit coupling. It leaves out each atom's field on itself, taking an atom to be all the points that lie nearest to it.", "In its projected form, r²SCAN sees the spin density only along the direction that is being tested, so a tilt of the spins away from that direction has no exchange field. Symmetry lets the spins cant when they lie along some of these directions. The projected form leaves out the energy of that canting, which can exceed the whole anisotropy, and reverse its sign.", "The finest k-mesh has 8,748 points. The directions' energies are summed on it by tetrahedra, which have no smearing but converge more slowly with the k-mesh. The density, the spin and orbital moments and the elements' shares have a Gaussian smearing of 0.1 eV. The PAW data and the cutoff, of 528 eV, are the defaults of the DFT code."]}, "run_times": {"this_property": ["r²SCAN single point (9 atoms, 324 k-points, spin-polarised): 1.9 min on 4 vCPUs (Intel Xeon).", "NumPy and SciPy, dipolar sum over the spin density: 9 s on 4 vCPUs (Intel Xeon).", "r²SCAN single point with force-theorem magnetic anisotropy, continued from the converged state, 2 runs (9 atoms, 324 k-points, spin-polarised): 13 min (2,592-point k-mesh for the non-self-consistent bands) and 37 min (8,748-point k-mesh for the non-self-consistent bands) on 4 vCPUs (Intel Xeon).", "Together these used 3.5 vCPU-hours."]}}